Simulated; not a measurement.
{"formula": "Hf3SiO8", "space_group": "I-42m", "property": "vacancy", "of": {"defect": "O vacancy", "site": ["O", "8i", 0.2026, 0.2026, 0.4162], "charge": 0}, "method": {"name": "r²SCAN supercell, relaxed in a fixed cell", "program": "dft", "known_error": "In 25 pure metals the vacancy's energy was 0.3 eV from the measured one on average and up to 1.1 eV off, and O's in twelve oxides 0.8 eV and up to 1.9; no alloy or metallic compound was checked, and of magnetic compounds only two oxides, whose O vacancies were 0.3 and 0.9 eV too high."}, "notes": ["It is in a supercell of 108 atoms that repeats every 10.4 Å.", "In the compound the chemical potential of O is at most its element's, and wherever it is lower, the vacancy costs less by as much.", "Only the neutral defect was calculated, though in a crystal with a gap a charged one may cost less.", "An element's sites are numbered in the order in which the structure lists them.", "The values leave out spin–orbit coupling.", "The remaining notes are on the crystal's structure and ground state.", "The gap in r²SCAN is typically 20 to 30% too narrow, by our tests."], "values": {"formation_energy_with_its_atom_put_in_its_element_eV": 6.33, "the_same_with_no_atom_moved_eV": 6.64, "element_as": "O₂ molecules", "change_of_net_moment_muB": 0.0}, "structure": {"cell": {"a": 4.934, "c": 10.405}, "sites": [["Hf", "2a", 0, 0, 0], ["Hf", "4d", 0, 0.5, 0.25], ["Si", "2b", 0, 0, 0.5], ["O", "8i", 0.19, 0.19, 0.1614], ["O", "8i", 0.2026, 0.2026, 0.4162]], "relaxed_in": "r²SCAN", "starting_structure": "an ordered model of a disordered alloy, made by putting other elements into a structure from the Materials Project or the Crystallography Open Database and relaxing it with the learned potential PET-OMat"}, "ground_state": {"method": "r²SCAN", "program": "dft", "energy_above_hull_meV_per_atom": 58, "magnetic_order": "none"}, "notes_on_the_results": {"notes": ["Of the sites that DFT relaxed, the cheapest is O2.", "Relaxing moves the nearest atom, Si, by 0.19 Å inwards.", "The crystal's gap in r²SCAN is 5.15 eV, and the vacancy leaves 2.0 electrons in it, about 1.9 eV above the valence band. Its empty levels lie down to about 0.1 eV under the conduction band.", "A learned potential (PET-OMat) gave DFT its first guesses, and found no other low minimum by pushing the atoms around this vacancy. Also relaxed: O1, 0.28 eV higher (its largest move is Hf's 0.16 Å and its highest filled level lies about 2.6 eV above the valence band)."]}, "run_times": {"this_property": ["The learned potential PET-OMat, relaxations of a supercell with a vacancy (107 atoms, 2 defect positions): 96 s on 16 vCPUs (Intel Xeon).", "r²SCAN relaxation in a fixed cell, 3 runs (4 k-points): from 36 s to 47 s (both of those: 107 atoms, 6 steps) on 16 vCPUs (AMD EPYC), summing to 2.1 min.", "r²SCAN single point, 7 runs (107 atoms): from 27 s (4 k-points) to 1.9 min (3×3×3 k-mesh) on 16 vCPUs (AMD EPYC), summing to 6.6 min.", "r²SCAN single point, 2 runs (12 atoms): 6 s (36 k-points) and 12 s (243 k-points) on 4 vCPUs (AMD EPYC).", "Together these used 2.8 vCPU-hours.", "Its runs, timed or not, include those on the perfect crystal, but not any shared ones behind its element's energy."]}}